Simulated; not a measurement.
{"material": "V₃Pd on AlGaAs₂(001)", "family": "metallic compounds on III–V and II–VI semiconductors", "design": {"semiconductor": "AlGaAs2", "face": "(001)", "contact": "V3Pd"}, "name": "V₃Pd on AlGaAs₂(001)", "semiconductor": "AlGaAs2", "semiconductor_face": "(001)", "contact": "V3Pd", "contact_structure": "relaxed from COD 1523039", "contact_space_group": "Pm-3n", "spin": "none, so any magnetic order is left out", "terminating_element": null, "segregated_element": null, "method": "Periodic cells of alternating semiconductor and contact, each with two interfaces and its own orientation of the contact, which takes the strain. The learned potential PET-MAD chose each cell's endings and arrangement. Our DFT code then relaxed all but the semiconductor's middle in r²SCAN (PAW, 480 eV). A barrier joins r²SCAN's Fermi level to the bulk's HSE06 band edges through the electrostatic potential in that middle, with spin–orbit coupling in the valence edge. It and the interface energy are means of the cell's two interfaces. The interface energy is against the bulk semiconductor and the strained contact, whose strain energy is the learned potential's, at the chemical potentials given, which are in the middle of any range that is left free, and against the pure element for any added atoms. That with no reservoir has each cell at the potentials that favour it least, of those that the two crystals allow with the difference between the two mixed elements held as given. A relaxation has settled once its forces are under 0.12 eV/Å and the next step promises under 0.03 eV, or once they are under 0.35 eV/Å and two steps have gained under 0.03 eV.", "check_against_measurements": {"summary": "This method failed its comparison with measurements on such contacts. Against 47 published barriers of cleanly laid contacts on III–V crystals, nearly all pure metals and two on an antimony-covered face, it was 0.30 eV off (root mean square), and 0.19 eV too low on average. The difference between two contacts on one crystal was 0.22 eV off, which is worse than the 0.17 eV of predicting none, though the difference between two semiconductors under one metal did beat that. These compounds, the ordered alloys and interface energies are unchecked. So these values are this method's, and aren't known to be a real contact's.", "properties": {}}, "notes": ["with one cell, the barrier is that of the arrangement found, and another search could give a different one", "arsenic's chemical potential is against its layers as r²SCAN relaxed them, which lie much further apart than in grey arsenic", "every interface is clean and at 0 K; the search lets the outer 3 to 4 Å of each crystal mix, which for a reactive metal can take up most or all of the contact, as that may be only 11 Å thick", "the search is short and can miss the lowest arrangement, and the barriers have no image lowering or band bending", "the k-mesh is shifted to leave out the zone's centre, so states at a band's very edge aren't sampled; a negative barrier means that the Fermi level lies in the band, and its size is rough", "VASP supplied the band edges' small steps from the k-mesh to the true extrema, and the spin–orbit shift", "the two mixed elements' chemical potentials differ as the energies of formation of AlAs and GaAs do, or as nearly as the contact allows", "AlGaAs₂ is an ordered crystal, which stands for the alloy with equal parts", "a parent compound's calculated gap is 0.2 to 0.4 eV too narrow, so this crystal's is probably narrower than the real alloy's"], "caution": "Some of these results are doubtful; see the notes after them.", "electron_barrier_eV": 0.88, "hole_barrier_eV": 0.86, "hse06_band_gap_eV": 1.74, "interface_energy_J_per_m2": 0.55, "interface_energy_with_no_reservoir_J_per_m2": 0.88, "values_are": "means over the cells", "cells_without_a_result": 0, "barrier_standard_error_eV": 0.14, "barrier_standard_error_is": "from the 0.14 eV by which such a contact's cells usually scatter", "chemical_potentials_against_the_elements_eV": {"Al": -0.79, "Ga": -0.45, "As": -0.45, "V": -0.09, "Pd": -0.28}, "cells": [{"contact_face": "(110)", "contact_strains_percent": [2.9, -3.0], "area_angstrom2": 96.7, "formula": "Al24As54Ga24Pd20V73", "electron_barrier_eV": 0.88, "hole_barrier_eV": 0.86, "interface_energy_J_per_m2": 0.55, "k_mesh": [4, 2, 1], "largest_force_eV_per_angstrom": 0.09, "relaxation_settled": true, "thickest_mixed_layer_angstrom": 1.1, "contact_atoms": 93, "contact_atoms_over_3.6_angstrom_from_the_semiconductors": 54, "structure_from_the_learned_potential": {"lattice_angstrom": [[8.029, 0.0, 0.0], [0.0, 12.044, 0.0], [-3.542, -1.615, 36.829]], "species": ["Pd", "Pd", "Pd", "Pd", "Pd", "Pd", "V", "V", "V", "V", "V", "V", "V", "V", "V", "V", "V", "V", "V", "V", "V", "V", "V", "V", "As", "As", "As", "As", "As", "As", "Pd", "Al", "Pd", "Al", "Al", "Al", "Al", "Al", "As", "As", "As", "As", "As", "As", "Ga", "Ga", "Ga", "Ga", "Ga", "Ga", "As", "As", "As", "As", "As", "As", "Al", "Al", "Al", "Al", "Al", "Al", "As", "As", "As", "As", "As", "As", "Ga", "Ga", "Ga", "Ga", "Ga", "Ga", "As", "As", "As", "As", "As", "As", "Al", "Al", "Al", "Al", "Al", "Al", "As", "As", "As", "As", "As", "As", "Ga", "Ga", "Ga", "Ga", "Ga", "Ga", "As", "As", "As", "As", "As", "As", "Al", "Al", "Al", "Al", "Al", "Al", "As", "As", "As", "As", "As", "As", "Ga", "Ga", "Ga", "Ga", "Ga", "Ga", "V", "As", "As", "As", "As", "As", "As", "V", "V", "V", "V", "V", "V", "V", "V", "V", "V", "V", "V", "V", "V", "V", "V", "V", "V", "Pd", "Pd", "Pd", "Pd", "Pd", "Pd", "V", "V", "V", "V", "V", "V", "V", "V", "V", "V", "V", "V", "V", "V", "V", "V", "V", "V", "Pd", "Pd", "Pd", "Pd", "Pd", "Pd", "V", "V", "V", "V", "V", "V", "V", "V", "V", "V", "V", "V", "V", "V", "V", "V", "V", "V"], "cartesian_positions_angstrom": [[2.014, 9.892, -14.975], [0.667, 5.864, -14.912], [3.359, 1.878, -14.926], [6.014, 9.873, -14.97], [7.386, 1.882, -14.916], [4.738, 5.904, -14.884], [-0.007, 8.364, -14.106], [0.012, 11.428, -14.177], [2.691, 7.405, -14.092], [5.357, 0.364, -14.117], [2.738, 4.406, -14.077], [5.355, 3.388, -14.043], [2.69, 11.879, -13.27], [0.019, 3.84, -13.191], [4.021, 9.896, -13.271], [1.39, 1.851, -13.183], [6.71, 5.912, -13.06], [5.349, 7.888, -13.155], [1.353, 6.436, -12.439], [1.372, 9.463, -12.441], [6.64, 10.351, -12.474], [6.672, 1.376, -12.387], [4.041, 2.289, -12.36], [4.049, 5.511, -12.312], [0.56, 11.793, -11.76], [7.44, 8.078, -11.644], [2.17, 3.96, -11.706], [4.762, 11.85, -11.732], [3.258, 7.986, -11.692], [5.925, 3.829, -11.639], [-0.023, 4.901, -10.677], [0.475, 2.26, -10.685], [2.54, 0.836, -10.671], [5.976, 6.348, -10.308], [6.145, 10.014, -9.974], [2.096, 10.271, -10.0], [2.055, 6.201, -9.884], [5.871, 1.839, -9.831], [8.122, 10.13, -8.5], [3.753, 1.856, -8.657], [4.124, 5.991, -8.63], [4.1, 9.998, -8.566], [-0.045, 6.113, -8.46], [7.846, 2.115, -8.364], [3.965, 3.913, -7.228], [4.052, 8.007, -7.132], [4.056, 12.015, -7.112], [8.054, 12.071, -7.041], [0.033, 8.17, -7.061], [-0.053, 4.127, -6.997], [6.031, 0.001, -5.657], [5.929, 4.011, -5.678], [6.037, 8.029, -5.679], [2.05, -0.001, -5.666], [2.017, 4.027, -5.691], [2.052, 8.018, -5.685], [6.022, 10.037, -4.256], [6.022, 2.007, -4.256], [6.022, 6.022, -4.256], [2.007, 10.037, -4.256], [2.007, 2.007, -4.256], [2.007, 6.022, -4.256], [0.0, 10.037, -2.844], [0.0, 2.007, -2.844], [0.0, 6.022, -2.844], [4.015, 10.037, -2.844], [4.015, 2.007, -2.844], [4.015, 6.022, -2.844], [0.0, 0.0, -1.422], [8.029, 4.015, -1.422], [8.029, 8.029, -1.422], [4.015, 12.044, -1.422], [4.015, 4.015, -1.422], [4.015, 8.029, -1.422], [6.022, 0.0, 0.0], [6.022, 4.015, 0.0], [6.022, 8.029, 0.0], [2.007, 0.0, 0.0], [2.007, 4.015, 0.0], [2.007, 8.029, 0.0], [6.022, 10.037, 1.411], [6.022, 2.007, 1.411], [6.022, 6.022, 1.411], [2.007, 10.037, 1.411], [2.007, 2.007, 1.411], [2.007, 6.022, 1.411], [0.0, 10.037, 2.822], [0.0, 2.007, 2.822], [0.0, 6.022, 2.822], [4.015, 10.037, 2.822], [4.015, 2.007, 2.822], [4.015, 6.022, 2.822], [0.0, 0.0, 4.245], [8.029, 4.015, 4.245], [8.029, 8.029, 4.245], [4.015, 12.044, 4.245], [4.015, 4.015, 4.245], [4.015, 8.029, 4.245], [6.024, -0.024, 5.716], [6.03, 4.023, 5.692], [6.006, 8.03, 5.678], [2.008, -0.002, 5.661], [2.005, 3.992, 5.649], [2.016, 8.049, 5.667], [2.014, 6.006, 7.011], [2.065, 1.994, 7.064], [2.022, 10.064, 7.087], [5.958, 6.042, 7.098], [6.054, 2.013, 7.106], [5.914, 9.992, 7.142], [8.034, 6.096, 8.422], [8.0, 9.94, 8.458], [4.048, 1.988, 8.481], [3.947, 5.987, 8.507], [0.081, 2.007, 8.56], [3.93, 10.044, 8.662], [3.247, 7.949, 9.887], [0.544, 8.012, 9.921], [7.918, 11.804, 9.966], [4.066, 3.975, 9.993], [0.498, 4.385, 10.03], [4.119, 0.077, 10.089], [0.453, 2.078, 11.006], [6.298, 2.275, 11.945], [1.187, 10.306, 11.953], [7.84, 6.287, 11.953], [5.314, 10.251, 11.973], [2.646, 2.169, 11.969], [3.819, 6.274, 11.97], [1.853, 7.857, 12.286], [1.785, 4.615, 12.408], [7.228, 11.94, 12.454], [4.442, 3.889, 12.521], [4.514, 0.551, 12.568], [7.231, 8.742, 12.572], [7.196, 4.225, 13.338], [4.52, 8.291, 13.39], [1.827, 0.247, 13.416], [3.206, 10.291, 13.44], [5.841, 6.267, 13.454], [0.472, 2.244, 13.498], [0.555, 6.778, 14.262], [0.456, 9.775, 14.279], [3.102, 5.766, 14.299], [3.178, 2.772, 14.328], [5.892, 10.795, 14.34], [5.833, 1.746, 14.351], [2.51, 8.298, 15.053], [1.138, 4.264, 15.089], [5.192, 4.279, 15.106], [6.512, 8.257, 15.108], [7.868, 0.243, 15.133], [3.825, 0.242, 15.142], [1.835, 1.77, 15.988], [4.515, 9.793, 15.964], [7.186, 5.779, 15.954], [1.835, 10.77, 15.964], [4.492, 6.763, 15.96], [7.176, 2.753, 15.974], [7.184, 10.273, 16.808], [1.826, 6.275, 16.78], [4.51, 2.262, 16.81], [0.495, 8.276, 16.815], [3.167, 4.262, 16.822], [5.847, 0.252, 16.85], [0.493, 0.745, 17.669], [3.156, 8.767, 17.628], [5.84, 4.761, 17.657], [3.177, 11.818, 17.689], [5.84, 7.786, 17.658], [0.499, 3.782, 17.655], [1.162, 10.298, 18.504], [3.823, 6.271, 18.507], [6.52, 2.274, 18.527], [5.17, 10.284, 18.516], [7.846, 6.266, 18.504], [2.501, 2.268, 18.53], [7.183, 11.817, 19.349], [1.816, 7.794, 19.319], [4.5, 3.781, 19.356], [7.185, 8.764, 19.332], [1.83, 4.76, 19.367], [4.508, 0.748, 19.364], [4.491, 8.271, 20.171], [7.191, 4.266, 20.21], [1.834, 0.263, 20.203], [5.83, 6.256, 20.212], [0.5, 2.275, 20.239], [3.158, 10.283, 20.214], [5.846, 10.793, 21.058], [0.487, 6.754, 21.053], [3.173, 2.765, 21.096], [0.474, 9.802, 21.034], [3.159, 5.773, 21.085], [5.838, 1.769, 21.076]]}, "structure_relaxed_in_r2scan": {"lattice_angstrom": [[8.029, 0.0, 0.0], [0.0, 12.044, 0.0], [-3.528, -1.608, 36.833]], "species": ["Pd", "Pd", "Pd", "Pd", "Pd", "Pd", "V", "V", "V", "V", "V", "V", "V", "V", "V", "V", "V", "V", "V", "V", "V", "V", "V", "V", "As", "As", "As", "As", "As", "As", "Pd", "Al", "Pd", "Al", "Al", "Al", "Al", "Al", "As", "As", "As", "As", "As", "As", "Ga", "Ga", "Ga", "Ga", "Ga", "Ga", "As", "As", "As", "As", "As", "As", "Al", "Al", "Al", "Al", "Al", "Al", "As", "As", "As", "As", "As", "As", "Ga", "Ga", "Ga", "Ga", "Ga", "Ga", "As", "As", "As", "As", "As", "As", "Al", "Al", "Al", "Al", "Al", "Al", "As", "As", "As", "As", "As", "As", "Ga", "Ga", "Ga", "Ga", "Ga", "Ga", "As", "As", "As", "As", "As", "As", "Al", "Al", "Al", "Al", "Al", "Al", "As", "As", "As", "As", "As", "As", "Ga", "Ga", "Ga", "Ga", "Ga", "Ga", "V", "As", "As", "As", "As", "As", "As", "V", "V", "V", "V", "V", "V", "V", "V", "V", "V", "V", "V", "V", "V", "V", "V", "V", "V", "Pd", "Pd", "Pd", "Pd", "Pd", "Pd", "V", "V", "V", "V", "V", "V", "V", "V", "V", "V", "V", "V", "V", "V", "V", "V", "V", "V", "Pd", "Pd", "Pd", "Pd", "Pd", "Pd", "V", "V", "V", "V", "V", "V", "V", "V", "V", "V", "V", "V", "V", "V", "V", "V", "V", "V"], "cartesian_positions_angstrom": [[1.998, 9.879, -14.989], [0.678, 5.874, -14.942], [3.37, 1.873, -14.98], [6.027, 9.878, -14.975], [7.372, 1.859, -14.936], [4.711, 5.88, -14.921], [-0.041, 8.352, -14.056], [0.034, 11.427, -14.137], [2.703, 7.416, -14.071], [5.326, 0.35, -14.096], [2.702, 4.375, -14.059], [5.366, 3.397, -14.038], [2.689, 11.87, -13.28], [0.012, 3.83, -13.234], [4.006, 9.893, -13.259], [1.391, 1.848, -13.194], [6.698, 5.918, -13.1], [5.306, 7.873, -13.162], [1.359, 6.439, -12.469], [1.329, 9.45, -12.436], [6.633, 10.392, -12.476], [6.649, 1.376, -12.373], [4.047, 2.263, -12.42], [4.004, 5.539, -12.341], [0.56, 11.814, -11.724], [7.35, 8.089, -11.579], [2.164, 3.92, -11.685], [4.736, 11.85, -11.699], [3.235, 8.006, -11.645], [5.888, 3.858, -11.626], [-0.022, 4.914, -10.729], [0.444, 2.271, -10.695], [2.534, 0.859, -10.664], [5.99, 6.318, -10.301], [6.177, 9.996, -9.958], [2.148, 10.32, -10.038], [2.069, 6.119, -9.899], [5.871, 1.88, -9.831], [8.168, 10.112, -8.511], [3.766, 1.868, -8.649], [4.13, 6.001, -8.617], [4.122, 9.997, -8.561], [-0.042, 6.086, -8.464], [7.857, 2.114, -8.368], [3.978, 3.908, -7.222], [4.052, 8.004, -7.13], [4.079, 12.034, -7.121], [8.072, 12.075, -7.059], [0.04, 8.146, -7.078], [-0.044, 4.116, -6.993], [6.05, -0.001, -5.656], [5.935, 4.013, -5.67], [6.043, 8.031, -5.681], [2.062, -0.003, -5.671], [2.026, 4.027, -5.683], [2.051, 8.021, -5.681], [6.022, 10.037, -4.256], [6.022, 2.007, -4.256], [6.022, 6.022, -4.256], [2.007, 10.037, -4.256], [2.007, 2.007, -4.256], [2.007, 6.022, -4.256], [0.0, 10.037, -2.844], [0.0, 2.007, -2.844], [0.0, 6.022, -2.844], [4.015, 10.037, -2.844], [4.015, 2.007, -2.844], [4.015, 6.022, -2.844], [0.0, 0.0, -1.422], [8.029, 4.015, -1.422], [8.029, 8.029, -1.422], [4.015, 12.044, -1.422], [4.015, 4.015, -1.422], [4.015, 8.029, -1.422], [6.022, 0.0, 0.0], [6.022, 4.015, 0.0], [6.022, 8.029, 0.0], [2.007, 0.0, 0.0], [2.007, 4.015, 0.0], [2.007, 8.029, 0.0], [6.022, 10.037, 1.411], [6.022, 2.007, 1.411], [6.022, 6.022, 1.411], [2.007, 10.037, 1.411], [2.007, 2.007, 1.411], [2.007, 6.022, 1.411], [0.0, 10.037, 2.822], [0.0, 2.007, 2.822], [0.0, 6.022, 2.822], [4.015, 10.037, 2.822], [4.015, 2.007, 2.822], [4.015, 6.022, 2.822], [0.0, 0.0, 4.245], [8.029, 4.015, 4.245], [8.029, 8.029, 4.245], [4.015, 12.044, 4.245], [4.015, 4.015, 4.245], [4.015, 8.029, 4.245], [6.02, -0.029, 5.707], [6.03, 4.014, 5.688], [6.004, 8.025, 5.673], [2.007, -0.001, 5.658], [2.004, 3.989, 5.64], [2.011, 8.048, 5.663], [2.0, 6.0, 7.014], [2.056, 1.995, 7.076], [2.018, 10.063, 7.097], [5.97, 6.033, 7.106], [6.066, 2.0, 7.11], [5.912, 9.989, 7.145], [8.037, 6.09, 8.438], [7.993, 9.942, 8.462], [4.047, 2.01, 8.476], [3.941, 6.001, 8.497], [0.082, 1.995, 8.554], [3.931, 10.034, 8.667], [3.202, 7.931, 9.893], [0.54, 8.022, 9.945], [7.894, 11.787, 9.981], [4.061, 3.992, 10.002], [0.549, 4.395, 10.073], [4.106, 0.092, 10.085], [0.462, 2.069, 11.019], [6.286, 2.292, 11.897], [1.19, 10.309, 11.946], [7.849, 6.278, 11.967], [5.345, 10.238, 11.954], [2.651, 2.171, 11.96], [3.829, 6.312, 11.962], [1.86, 7.859, 12.326], [1.806, 4.636, 12.406], [7.224, 11.97, 12.46], [4.46, 3.909, 12.523], [4.53, 0.555, 12.567], [7.243, 8.716, 12.558], [7.175, 4.219, 13.338], [4.539, 8.302, 13.387], [1.829, 0.244, 13.411], [3.218, 10.304, 13.413], [5.844, 6.268, 13.452], [0.468, 2.256, 13.473], [0.56, 6.783, 14.244], [0.48, 9.808, 14.276], [3.125, 5.798, 14.277], [3.188, 2.728, 14.309], [5.891, 10.787, 14.323], [5.848, 1.799, 14.321], [2.513, 8.312, 15.063], [1.148, 4.262, 15.079], [5.175, 4.292, 15.123], [6.539, 8.261, 15.114], [7.865, 0.262, 15.132], [3.85, 0.233, 15.146], [1.843, 1.78, 15.99], [4.533, 9.783, 15.97], [7.19, 5.787, 15.966], [1.839, 10.773, 15.966], [4.508, 6.766, 15.958], [7.177, 2.757, 15.975], [7.186, 10.281, 16.792], [1.826, 6.274, 16.766], [4.514, 2.261, 16.794], [0.507, 8.278, 16.813], [3.154, 4.267, 16.806], [5.852, 0.252, 16.843], [0.508, 0.742, 17.656], [3.164, 8.762, 17.632], [5.84, 4.755, 17.661], [3.169, 11.818, 17.674], [5.839, 7.784, 17.663], [0.494, 3.788, 17.64], [1.162, 10.297, 18.504], [3.824, 6.268, 18.504], [6.527, 2.273, 18.521], [5.174, 10.281, 18.515], [7.856, 6.27, 18.5], [2.508, 2.271, 18.524], [7.177, 11.814, 19.332], [1.821, 7.796, 19.322], [4.504, 3.789, 19.345], [7.192, 8.758, 19.326], [1.84, 4.756, 19.358], [4.52, 0.742, 19.356], [4.495, 8.268, 20.174], [7.198, 4.274, 20.2], [1.854, 0.266, 20.186], [5.834, 6.26, 20.222], [0.504, 2.27, 20.235], [3.16, 10.277, 20.222], [5.847, 10.791, 21.053], [0.497, 6.75, 21.048], [3.176, 2.756, 21.086], [0.482, 9.805, 21.018], [3.168, 5.78, 21.084], [5.845, 1.786, 21.057]]}}], "notes_on_the_results": {"notes": ["in cell 1 the two interfaces together are rich in the semiconductor's anions, as the search could choose among a face's endings and add atoms; a real contact with fewer to draw on could have another barrier", "the search could add or remove atoms at the chemical potentials given, as if from a reservoir, and the interface energy includes what that gained; had the two crystals been their only source, with pure elements left over or the alloy's proportions shifted, the same cells would give 0.88 J/m², or less if those elements reacted in turn", "along (001) this ordered alloy is a stack of pure planes, and the search tried only three of each face's four endings, so which parent compound's layer meets the contact, and a surplus of up to a plane, may come from that limit or from only a slight preference"]}, "run_times": ["structure search with the learned potential PET-MAD, 2 runs (177 to 195 atoms): 1,193 to 1,367 s each on 16 vCPUs (AMD EPYC).", "r²SCAN relaxation in our DFT code (195 atoms): 307 s on 16 vCPUs (Intel Xeon).", "r²SCAN single point in our DFT code (195 atoms): 521 s on 60 vCPUs (Intel Xeon)."]}